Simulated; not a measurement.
{"formula": "Mg5Rh6P", "space_group": "Immm", "property": "Bader charges", "method": {"name": "r²SCAN, with Bader's analysis of the density", "program": "our DFT code", "known_error": "In our tests on over 100 crystals, our DFT code's and VASP's mean charges of an element differed by 0.01 e in the median, and by about 0.3 e at most, in perchlorates, where our DFT code's match a calculation with all the electrons."}, "notes": ["Sites are numbered by element in the order of the structure's list, and are given only where an element's atoms differ by 0.05 e or more.", "A Bader charge is not an oxidation state: in a salt it's usually smaller, and in an alloy it also counts how the atoms share the space.", "Our own script averages the atoms' charges, and gives any maximum of the density on a bond between two like atoms of a non-metal or metalloid to those atoms.", "Electrons between the atoms, as in an electride, count as an atom's unless the density has a maximum there."], "values": {"mean_charges_e": {"Mg": 1.59, "Rh": -1.29, "P": -0.17}, "charges_of_unlike_sites_e": {"Rh1": -0.99, "Rh2": -1.44}, "mean_basin_volumes_Å3": {"Mg": 5.1, "Rh": 21.9, "P": 13.3}}, "structure": {"cell": {"a": 4.312, "b": 6.147, "c": 12.834}, "sites": [["Mg", "2a", 0, 0, 0], ["Mg", "4i", 0, 0, 0.3203], ["Mg", "4j", 0.5, 0, 0.1637], ["Rh", "4h", 0, 0.2232, 0.5], ["Rh", "8l", 0, 0.2659, 0.1552], ["P", "2d", 0.5, 0, 0.5]], "relaxed_in": "r²SCAN", "starting_structure": "a calculated one from the Alexandria database"}, "ground_state": {"method": "r²SCAN", "program": "our DFT code", "energy_above_hull_meV_per_atom": 0, "magnetic_order": "none"}, "run_times": {"this_property": ["Our DFT code, r²SCAN single point with Bader charges (12 atoms, 540 k-points): 11 s on 16 vCPUs (AMD EPYC)."]}}